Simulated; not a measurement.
{"formula": "Ba3Cr2NbO9", "space_group": "P-3m1", "property": "magnetic moments under pressure", "method": {"name": "r²SCAN+U (U = 1 eV on Cr), from cells of slightly less and more volume with the shape and atoms relaxed, at 0 K", "program": "dft", "known_error": "In our tests of r²SCAN on three strongly magnetic metals, the net moment's fall with pressure was within 12% of the measured one in two of them, but three times too small in YFe₂, and in 29 crystals whose d ln m/d ln V was 1 or more, another meta-GGA found no magnetic order in half, and typically differed by a factor of two in the rest."}, "notes": ["The remaining notes are on the crystal's structure and ground state.", "r²SCAN+U can choose the wrong magnetic order, or give one to a crystal that really has none."], "caution": "The crystal's structure or ground state is in some doubt; see the notes after the results.", "structure": {"cell": {"a": 5.645, "c": 6.922}, "sites": [["Ba", "1a", 0, 0, 0], ["Ba", "2d", "1/3", "2/3", 0.3263], ["Cr", "2d", "1/3", "2/3", 0.8421], ["Nb", "1b", 0, 0, 0.5], ["O", "3e", 0.5, 0, 0], ["O", "6i", 0.1671, 0.8329, 0.6671]], "relaxed_in": "r²SCAN+U (U = 1 eV on Cr)", "starting_structure": "a calculated one from the Alexandria database"}, "values": {"log_moment_slope_with_log_volume": 0.54, "hydrostatic_bulk_modulus_GPa": 171}, "ground_state": {"method": "r²SCAN+U", "program": "dft", "energy_above_hull_meV_per_atom": 46, "magnetic_order": "antiferromagnetic", "kind_of_order_is_decided_in_this_method": false}, "notes_on_the_results": {"notes": ["With 2% less and more volume (steps of 0.02 in ln V), and the shape and atoms relaxed, in the same magnetic order, the pressure changes by +3.58 and −3.26 GPa, which is a bulk modulus of 171 GPa. Each 1% of volume changes a by 0.33% and c by 0.33%.", "The integral of the spin density's size, which is 0.37 μB per atom, changes by −1.05% when squeezed and by +1.11% when stretched, so d ln m/d ln V is 0.54.", "The remaining notes are on the crystal's structure and ground state.", "The magnetic order is undecided, since the states that were compared may fill their orbitals differently.", "In its magnetic order, a distortion strains the crystal by up to 0.9% and shifts atoms by up to 0.03 Å, which is averaged out in the structure that is given.", "The ground state's Fermi level lies about 0.3 eV below a gap of about 1.4 eV, with 2 holes between them for every 30 atoms.", "The crystal comes out as a metal with its U, which suits insulators: a U favours moments, and an order of charges or orbitals that would open a gap can be missed."]}, "run_times": {"this_property": ["r²SCAN+U relaxation in a fixed cell, 7 runs (30 atoms, 240 k-points, spin-polarised): from 70 s to 3.3 min (both of those: 3 steps) on 16 vCPUs, summing to 13 min."]}}